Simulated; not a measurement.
{"material": "amorphous Nd₀.₇Ta₀.₃O₁.₈ on GaN", "family": "amorphous insulators on GaN and silicon carbide", "design": {"channel": "GaN", "host": "Nd", "guest": "Ta", "share": 0.3, "nitrogen": 0}, "what": "one cell of amorphous Nd₀.₇Ta₀.₃O₁.₈", "formula": "Nd24Ta10O61", "method": "Quenched from the melt with the learned potential PET-MAD, which also gave the vibrations, and relaxed with its cell in r²SCAN (our DFT code). The gap with vibrations is from one snapshot, so its difference from the gap at rest is noisy. A gap is at Γ. It passes over one filled level for every 20 anions, and up to as many empty ones that are spread over fewer than ten atoms. The optical permittivity is from r²SCAN in VASP.", "check_against_measurements": {"summary": "Barriers for holes were compared with 18 photoemission values from three groups, mostly of simple oxides on GaN. A change of insulator within one group's values was 0.63 eV off, against 1.03 eV for predicting no change, but among the metal oxides alone it was hardly better than predicting no change. Barriers for electrons failed the same check (1.6 eV off, no better than no change), and oxynitrides, the interface's own dipole and the other properties are unchecked.", "properties": {"barrier for holes": {"bar": "missed, with an error in a change of 0.63 eV, where 0.5 was allowed and predicting no change gives 1.03", "least_change_taken_as_resolved": "0.65 eV"}}, "failed": {"barrier for electrons": "an error in a change of 1.63 eV, against a bar of 0.50 and 1.60 for predicting no change"}}, "caveats": ["The learned potential treated Nd as La. DFT has Nd with its 4f shell in the core, so the edges leave out any 4f levels.", "The hybrid's gaps of these glasses can miss those of real films by about 2 eV either way. Silica's is 9.9 eV against a measured 8.9 (Afanas'ev and Stesmans, 2000), and MgO's barriers on GaN are 2.3 eV for holes and 0.1 for electrons, against a measured 1.2 and 2.8 (Supardan and colleagues, 2019)."], "caution": "Some of these results are doubtful; see the notes after them.", "quench_ps": 14.1, "partly_crystallised": false, "density_g_cm3": 7.106, "optical_permittivity_zz": 4.022, "gap_ev": {"r2scan": 4.066, "hse06": 5.092, "dielectric_dependent_pbe0": 5.842, "dielectric_dependent_pbe0_with_vibrations": 5.448}, "cations": {"Nd": {"anions_around": 6.875, "median_bond_angstrom": 2.432}, "Ta": {"anions_around": 5.5, "median_bond_angstrom": 1.941}}, "largest_force_left_ev_angstrom": 0.038, "structure_from_learned_potential": {"lattice_angstrom": [[11.52, 0.0, 0.0], [0.0, 11.52, 0.0], [0.0, 0.0, 11.52]], "sites_fractional": [["O", 0.3368, 0.276, 0.6467], ["Nd", 0.3288, 0.7843, 0.1673], ["O", 0.1669, 0.1652, 0.0155], ["O", 0.4482, 0.6861, 0.6882], ["Nd", 0.3043, 0.3009, 0.8464], ["Nd", 0.8376, 0.0048, 0.1585], ["O", 0.5633, 0.373, 0.0816], ["O", 0.8521, 0.2122, 0.6301], ["O", 0.8015, 0.607, 0.408], ["O", 0.6509, 0.6682, 0.5846], ["Nd", 0.4635, 0.547, 0.0127], ["O", 0.4157, 0.8758, 0.5486], ["Ta", 0.6088, 0.2798, 0.2044], ["O", 0.6432, 0.1761, 0.5168], ["Ta", 0.1461, 0.4683, 0.083], ["Nd", 0.0483, 0.2198, 0.313], ["Nd", 0.2332, 0.0058, 0.88], ["O", 0.9486, 0.3847, 0.4028], ["Nd", 0.7032, 0.3177, 0.9333], ["O", 0.2245, 0.9357, 0.6805], ["Ta", 0.6806, 0.1525, 0.6953], ["Nd", 0.7564, 0.3496, 0.4985], ["O", 0.3413, 0.954, 0.0662], ["O", 0.4114, 0.5792, 0.2335], ["O", 0.8911, 0.1055, 0.3283], ["O", 0.4214, 0.4548, 0.8443], ["O", 0.9274, 0.1085, 0.9948], ["O", 0.0548, 0.9072, 0.8666], ["O", 0.2075, 0.1014, 0.2941], ["O", 0.0366, 0.6362, 0.3433], ["Nd", 0.882, 0.5018, 0.2403], ["O", 0.1062, 0.8268, 0.1734], ["O", 0.871, 0.8521, 0.0205], ["O", 0.0923, 0.1873, 0.806], ["O", 0.6765, 0.8546, 0.8535], ["O", 0.5067, 0.7453, 0.0376], ["O", 0.2288, 0.7119, 0.5998], ["O", 0.6801, 0.8938, 0.4484], ["Ta", 0.4674, 0.2333, 0.5644], ["Nd", 0.2389, 0.9976, 0.4801], ["Nd", 0.053, 0.8048, 0.6757], ["Nd", 0.8619, 0.9792, 0.4876], ["O", 0.2307, 0.7568, 0.8408], ["O", 0.7051, 0.367, 0.3037], ["O", 0.0484, 0.3613, 0.6467], ["Ta", 0.3268, 0.7962, 0.7168], ["O", 0.9023, 0.3279, 0.8921], ["Nd", 0.6007, 0.8532, 0.6568], ["Ta", 0.3373, 0.4446, 0.2763], ["O", 0.0962, 0.1621, 0.5162], ["O", 0.3039, 0.4912, 0.43], ["O", 0.4454, 0.3276, 0.2879], ["O", 0.6653, 0.3163, 0.7299], ["O", 0.4761, 0.807, 0.3117], ["O", 0.2332, 0.8031, 0.3593], ["Nd", 0.744, 0.6967, 0.9633], ["Nd", 0.6788, 0.7517, 0.283], ["O", 0.6609, 0.9228, 0.1793], ["O", 0.391, 0.1492, 0.9366], ["O", 0.5349, 0.3817, 0.537], ["Nd", 0.9611, 0.4871, 0.7824], ["O", 0.743, 0.0029, 0.6635], ["O", 0.1617, 0.4326, 0.2577], ["O", 0.704, 0.1219, 0.8573], ["O", 0.6517, 0.5256, 0.8945], ["Nd", 0.3809, 0.6951, 0.4602], ["Ta", 0.0572, 0.7945, 0.3266], ["O", 0.7904, 0.502, 0.6495], ["O", 0.5171, 0.1265, 0.6899], ["O", 0.0538, 0.8853, 0.4718], ["O", 0.2309, 0.6058, 0.0599], ["O", 0.9802, 0.0261, 0.6695], ["Ta", 0.0224, 0.2357, 0.9732], ["O", 0.5296, 0.1334, 0.2143], ["Nd", 0.8603, 0.9677, 0.8457], ["O", 0.4251, 0.9009, 0.8069], ["Ta", 0.0168, 0.1903, 0.6546], ["O", 0.9845, 0.6107, 0.6027], ["O", 0.8485, 0.798, 0.6137], ["O", 0.8977, 0.8465, 0.3038], ["O", 0.1277, 0.4004, 0.9316], ["Nd", 0.3313, 0.1552, 0.1409], ["Nd", 0.1011, 0.491, 0.487], ["Ta", 0.815, 0.6442, 0.5644], ["Nd", 0.0554, 0.7494, 0.9907], ["O", 0.7274, 0.2127, 0.1165], ["Nd", 0.5332, 0.9439, 0.9775], ["O", 0.0061, 0.5556, 0.0842], ["O", 0.7484, 0.6185, 0.1519], ["O", 0.9289, 0.6715, 0.8486], ["O", 0.0141, 0.3186, 0.1181], ["Nd", 0.5381, 0.995, 0.3657], ["O", 0.4047, 0.1336, 0.4538], ["Nd", 0.565, 0.51, 0.7062], ["O", 0.3072, 0.3882, 0.1024]]}, "structure_after_r2scan": {"lattice_angstrom": [[11.402, -0.11, -0.136], [-0.11, 11.204, -0.014], [-0.136, -0.014, 11.43]], "sites_fractional": [["O", 0.3672, 0.294, 0.688], ["Nd", 0.3214, 0.7896, 0.1649], ["O", 0.1812, 0.1758, 0.0059], ["O", 0.4399, 0.6793, 0.6577], ["Nd", 0.3113, 0.3225, 0.8777], ["Nd", 0.8498, 0.0017, 0.1504], ["O", 0.5611, 0.3473, 0.0738], ["O", 0.8523, 0.2183, 0.6261], ["O", 0.768, 0.6013, 0.4189], ["O", 0.6689, 0.676, 0.6506], ["Nd", 0.4987, 0.5466, 0.0401], ["O", 0.4132, 0.8874, 0.5372], ["Ta", 0.6141, 0.2588, 0.1996], ["O", 0.6489, 0.1759, 0.5078], ["Ta", 0.1355, 0.474, 0.094], ["Nd", 0.0485, 0.2269, 0.3155], ["Nd", 0.2455, 0.0169, 0.8697], ["O", 0.9461, 0.3907, 0.4006], ["Nd", 0.7012, 0.3081, 0.9288], ["O", 0.2276, 0.928, 0.6758], ["Ta", 0.6969, 0.1436, 0.687], ["Nd", 0.7544, 0.3555, 0.4906], ["O", 0.3293, 0.9554, 0.0551], ["O", 0.418, 0.5841, 0.2457], ["O", 0.8949, 0.1052, 0.3231], ["O", 0.4239, 0.4865, 0.8672], ["O", 0.9403, 0.0989, 0.9898], ["O", 0.0683, 0.9101, 0.8605], ["O", 0.2094, 0.1051, 0.2916], ["O", 0.0232, 0.637, 0.3446], ["Nd", 0.8651, 0.5168, 0.2495], ["O", 0.0964, 0.8352, 0.168], ["O", 0.8867, 0.847, 0.0153], ["O", 0.1039, 0.1914, 0.801], ["O", 0.673, 0.8588, 0.8614], ["O", 0.4966, 0.7494, 0.0527], ["O", 0.2162, 0.7053, 0.58], ["O", 0.6744, 0.8882, 0.4436], ["Ta", 0.4796, 0.2426, 0.5888], ["Nd", 0.2356, 1.0, 0.475], ["Nd", 0.0518, 0.8071, 0.6695], ["Nd", 0.8576, 0.9758, 0.4797], ["O", 0.2103, 0.7212, 0.8197], ["O", 0.7121, 0.361, 0.2908], ["O", 0.0563, 0.3701, 0.646], ["Ta", 0.3147, 0.7788, 0.7115], ["O", 0.9004, 0.3217, 0.887], ["Nd", 0.5843, 0.8604, 0.6719], ["Ta", 0.3416, 0.4412, 0.2812], ["O", 0.1052, 0.1686, 0.5151], ["O", 0.3064, 0.4905, 0.4355], ["O", 0.4489, 0.3192, 0.2812], ["O", 0.6253, 0.2989, 0.7304], ["O", 0.4685, 0.8283, 0.3052], ["O", 0.2279, 0.8059, 0.3536], ["Nd", 0.7519, 0.701, 0.9618], ["Nd", 0.6576, 0.7665, 0.2673], ["O", 0.675, 0.9119, 0.1359], ["O", 0.4076, 0.1547, 0.9395], ["O", 0.5434, 0.3912, 0.5358], ["Nd", 0.9598, 0.4864, 0.7807], ["O", 0.7493, 0.9884, 0.6602], ["O", 0.1629, 0.4322, 0.265], ["O", 0.7307, 0.1201, 0.8487], ["O", 0.6659, 0.5155, 0.8996], ["Nd", 0.3765, 0.7003, 0.4499], ["Ta", 0.05, 0.799, 0.3205], ["O", 0.7905, 0.4855, 0.6511], ["O", 0.5349, 0.0885, 0.672], ["O", 0.0513, 0.8962, 0.4631], ["O", 0.2175, 0.619, 0.0762], ["O", 0.9805, 0.0275, 0.6649], ["Ta", 0.0282, 0.2366, 0.9687], ["O", 0.5284, 0.1103, 0.2215], ["Nd", 0.8683, 0.9613, 0.842], ["O", 0.4177, 0.8804, 0.8097], ["Ta", 0.0228, 0.1954, 0.651], ["O", 0.9799, 0.6084, 0.6069], ["O", 0.8621, 0.8012, 0.5953], ["O", 0.8862, 0.8448, 0.2972], ["O", 0.1223, 0.4114, 0.935], ["Nd", 0.3329, 0.1534, 0.1433], ["Nd", 0.1033, 0.5023, 0.4889], ["Ta", 0.8101, 0.6422, 0.5739], ["Nd", 0.0614, 0.7501, 0.9821], ["O", 0.7283, 0.1897, 0.1082], ["Nd", 0.5327, 0.9434, 0.9873], ["O", 0.9908, 0.5564, 0.091], ["O", 0.7147, 0.6112, 0.1459], ["O", 0.9233, 0.6769, 0.8421], ["O", 0.0191, 0.3119, 0.1191], ["Nd", 0.5264, 0.0075, 0.4032], ["O", 0.3931, 0.1524, 0.4791], ["Nd", 0.5587, 0.5086, 0.7179], ["O", 0.3057, 0.3949, 0.1056]]}, "notes_on_the_results": {"known_limit": "Against 12 measured cases on GaN and SiC, ten of this method's conduction edges were within about 0.8 eV, as often high as low. MgO's was about 3 eV too low, and that of an oxide of Al and Ti 1.5 eV too high. So a change in the barrier for electrons between insulators was no better than predicting none. Where our DFT code holds a lanthanide's 4f shell in the core, it uses pslibrary's PAW files with an added f projector. That projector was set by agreement with VASP, so a repeat in VASP isn't wholly independent. "}, "run_times": ["r²SCAN and HSE06 on the channel's crystal in our DFT code (4 atoms): 11 s on 16 vCPUs (Intel Xeon).", "melt, quench and vibrations of the glass with PET-MAD, 6 runs (95 atoms): 1,737 to 1,846 s each on 4 vCPUs (AMD EPYC).", "r²SCAN relaxation of the glass in our DFT code, 6 runs (95 atoms): 216 to 646 s each on 16 vCPUs (AMD EPYC, Intel Xeon).", "levels of the glass in our DFT code, once with HSE06 and twice with dielectric-dependent PBE0, 6 runs (95 atoms): 263 to 421 s each on 16 vCPUs (AMD EPYC, Intel Xeon).", "melt and quench of the insulator on the channel with PET-MAD, 10 runs (278 atoms): 672 to 1,370 s each on 16 vCPUs (AMD EPYC, Intel Xeon).", "r²SCAN relaxation of the stack in our DFT code, 10 runs (368 atoms): 558 to 1,104 s each on 16 vCPUs (AMD EPYC, Intel Xeon)."]}